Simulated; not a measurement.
{"formula": "Li14P2O3N6", "space_group": "P-3", "property": "electronic permittivity and Born charges", "method": {"name": "HSE06 perturbation theory, with the ions held, on the structure from r²SCAN", "program": "dft", "known_error": "In our tests of HSE06 on 19 crystals without moments, the electronic permittivity was typically 2% from the measured one, and at worst 35% too low."}, "notes": ["The indices and the reflectance, at normal incidence, hold well below the gap and above the vibrations, and the polarisability is by Clausius and Mossotti's relation. A single permittivity is a mean over directions, and the single index and the reflectance follow from the mean electronic permittivity. The principal indices are listed lowest first, and the birefringence is their spread.", "Tensors have x along a and y in the plane of a and b, and a Born tensor is that of the atom at its site's listed position, with a row for each direction of the field. An element's sites are numbered in the structure's order.", "The structure's stability wasn't tested in HSE06.", "The remaining notes are on the crystal's structure and ground state.", "The gap in r²SCAN is typically 20 to 30% too narrow, by our tests."], "values": {"electronic_permittivity": 3.38, "refractive_index": 1.84, "principal_refractive_indices": [1.781, 1.868, 1.868], "birefringence": 0.086, "reflectance_below_the_gap": 0.087, "electronic_polarisability_Å3_per_formula_unit": 23.1, "electronic_permittivity_tensor": [[3.49, 0, 0], [0, 3.49, 0], [0, 0, 3.17]], "born_charges_e": [{"site": "Li1", "mean": 0.9, "tensor": [[0.93, -0.09, 0], [0.09, 0.93, 0], [0, 0, 0.85]]}, {"site": "Li2", "mean": 0.98, "tensor": [[1.03, 0, -0.12], [-0.02, 0.91, -0.03], [-0.2, -0.11, 0.99]]}, {"site": "Li3", "mean": 0.94, "tensor": [[0.85, 0.24, 0.16], [0.2, 1.07, -0.03], [0.1, -0.01, 0.89]]}, {"site": "P", "mean": 3.08, "tensor": [[3.26, -0.11, 0], [0.11, 3.26, 0], [0, 0, 2.71]]}, {"site": "O1", "mean": -1.89, "tensor": [[-1.85, 0.04, 0], [-0.04, -1.85, 0], [0, 0, -1.96]]}, {"site": "O2", "mean": -2.04, "tensor": [[-1.59, 0, 0], [0, -1.59, 0], [0, 0, -2.95]]}, {"site": "N", "mean": -2.24, "tensor": [[-3.04, 0.11, -0.25], [0.04, -1.94, -0.02], [-0.27, -0.04, -1.75]]}]}, "structure": {"cell": {"a": 5.633, "c": 7.966}, "sites": [["Li", "2c", 0, 0, 0.2503], ["Li", "6g", 0.0452, 0.3526, 0.0893], ["Li", "6g", 0.0809, 0.7035, 0.4087], ["P", "2d", "1/3", "2/3", 0.7274], ["O", "1a", 0, 0, 0], ["O", "2d", "1/3", "2/3", 0.9472], ["N", "6g", 0.0698, 0.694, 0.6748]], "relaxed_in": "r²SCAN", "starting_structure": "a calculated one from the Materials Project"}, "ground_state": {"method": "r²SCAN", "program": "dft", "energy_above_hull_meV_per_atom": 0, "magnetic_order": "none"}, "run_times": {"this_property": ["HSE06 single point (25 atoms, 18 k-points): 14 s on 16 vCPUs (Intel Xeon).", "HSE06 DFPT permittivity and Born charges with their ground state (25 atoms, 18 k-points, further k-points of its own for the field's response): 65 s on 16 vCPUs (Intel Xeon).", "Together these used 21 vCPU-minutes."]}}